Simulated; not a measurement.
{"formula": "PrB6", "space_group": "Pm-3m", "property": "relaxed structure and ground state", "method": {"name": "r²SCAN0", "program": "our DFT code", "in_general": "The crystal is relaxed with density functional theory in our DFT code, a plane-wave PAW code, using r²SCAN0, a hybrid of r²SCAN with a quarter of exact exchange, with spin. DFT starts from a learned potential's guess (PET-MAD or PET-OMat) where that lies near the starting structure, and from the starting structure too where the guess goes far. A few collinear magnetic orders are tried wherever a moment survives, and the relaxation keeps the starting symmetry unless such an order lowers it. All this is at 0 K, for perfectly ordered crystals, without zero-point energy, spin–orbit coupling, a Hubbard U or long-range dispersion forces. Here r²SCAN relaxes each crystal first and searches its magnetic orders. r²SCAN0 then relaxes it again on a coarser k-mesh, and its energy is corrected to the usual mesh by the change that r²SCAN shows between the two. In HSE06, where we tested it, that leaves an error of about 2 meV per atom in an insulator, and up to 20 in a metal. Where both functionals give a crystal no moments and a gap of over 0.15 eV, and r²SCAN shows that the coarser mesh displaces its structure, that is corrected in the same way.", "caveats": ["Holding 4f in the core can leave false steps in formation energy against La and Lu, which keep it in the valence. We haven't measured them in r²SCAN0. A frozen 4f shell overstates the lanthanides' contraction. In our r²SCAN tests against measured cells, insulators' volumes were typically 2% too large with Pr or Nd and 1 to 2% too small with Dy to Tm, against 0.5% too large with Y, La or Lu.", "Our PAW files hold the 4f electrons of Pr in the core, as those of a trivalent ion, so its 4f moments and levels are left out unless a method treats that shell by name."]}, "notes": ["Pr is calculated as trivalent, with its 4f electrons held in the core, so their moment and levels are left out. Its PAW file is pslibrary's, regenerated by Quantum ESPRESSO 7.5's atomic code with an added f projector that was set by agreement with VASP.", "Holding 4f in the core can leave false steps in formation energy against La and Lu, which keep it in the valence. We haven't measured them in r²SCAN0. A frozen 4f shell overstates the lanthanides' contraction. In our r²SCAN tests against measured cells, insulators' volumes were typically 2% too large with Pr or Nd and 1 to 2% too small with Dy to Tm, against 0.5% too large with Y, La or Lu.", "r²SCAN0 began from r²SCAN's result, and ran on a coarser k-mesh. Its energy is corrected to the usual mesh by the change that r²SCAN shows between the two, which in a metal leaves it uncertain by 5 to 20 meV per atom."], "structure": {"cell": {"a": 4.129}, "sites": [["Pr", "1a", 0, 0, 0], ["B", "6f", 0.2006, 0.5, 0.5]], "relaxed_in": "r²SCAN0", "starting_structure": "a measured one from the Crystallography Open Database", "before_relaxation": {"space_group": "Pm-3m", "cell": {"a": 4.121}, "sites": [["Pr", "1a", 0, 0, 0], ["B", "6f", 0.207, 0.5, 0.5]]}}, "values": {"volume_Å3_per_atom": 10.06, "density_g_per_cm3": 4.85, "formation_energy_eV_per_atom": -0.573, "band_gap_eV": 0.0, "magnetic_order_without_4f_moments": "none"}, "measured": ["Measured at an unlisted temperature: a = 4.121 Å (Wyckoff, The Structure of Crystals, supplement to the second edition, 1935; COD 5910067). Cells that old were often given in kX units, and so may be 0.2% too short. The relaxed volume is 0.6% larger. In the measured cell, the relaxed fractional coordinates put every atom within 0.03 Å of its measured place."], "notes_on_the_results": {"notes": ["Relaxed PrB₆: space group Pm-3m, 7 atoms in the primitive cell, 10.06 Å³ per atom, 4.85 g/cm³", "Neighbours: Pr has 24 B at 3.03 Å. B has 5 B (1 at 1.66 and 4 at 1.75 Å) and 4 Pr at 3.03 Å.", "Formation energy: −0.573 eV per atom, from double hcp Pr (space group P6_3/mmc) and α-rhombohedral B (space group R-3m).", "Magnetism: no moments. Pr's 4f moment is left out, since its 4f electrons are held in the core.", "r²SCAN had relaxed the crystal to 10.14 Å³ per atom.", "Band gap (r²SCAN0): none, so it is a metal."]}, "run_times": {"this_calculation": ["Our DFT code, r²SCAN single point, 6 runs (7 atoms): from 4 s (1,372 k-points) to 6 s (500 k-points, spin-polarised, light settings) on 4 vCPUs (AMD EPYC), summing to 28 s.", "Our DFT code, r²SCAN relaxation (7 atoms, 9×9×9 k-mesh, 6 steps): 8 s on 4 vCPUs (AMD EPYC).", "Our DFT code, r²SCAN0 relaxation (7 atoms, 256 k-points, 4 steps): 65 s on 16 vCPUs (Intel Xeon).", "Together these used 20 vCPU-minutes."]}}